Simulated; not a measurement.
{"formula": "K2WBr2Cl4", "space_group": "I4/m", "property": "relaxed structure and formation energy", "method": {"name": "r²SCAN+U+rVV10 (U = 3 eV on W)", "program": "dft", "known_error": "On oxides and halides with a U in our tests, it missed measured formation enthalpies by 0.03 eV per atom and volumes by 2% on average. Its competing phases and elements may have used any of our builds. Put on one zero, their energies agreed within 0.13 meV per atom in nine of ten, but about one magnetic run in fifty ended in another state."}, "notes": ["A learned potential took the relaxation's first steps, and DFT finished it. No distortion of lower symmetry was looked for, except any that an order of spins or orbitals brings, so the crystal may be unstable against one.", "The values with spin–orbit coupling rest on a further run, with no atom moved and the spins started along c. All the others leave it out.", "The energies of the metals with a U, and of O₂, F₂ and Cl₂, each have a shift that is fitted to measured formation enthalpies.", "The formation energy is relative to bcc K, W's fitted energy, solid Br₂ and Cl₂'s fitted energy.", "Our list of phases has no other structure of this formula, so none was compared.", "Its gap is called direct or indirect in the zone of the magnetic cell, which is twice as large as the crystal's primitive cell and folds its bands.", "The formation energy isn't corrected for spin–orbit coupling.", "The magnetic orders were compared without spin–orbit coupling, which is strong on W, and can change which is lowest.", "r²SCAN+U+rVV10 can choose the wrong magnetic order, or give one to a crystal that really has none."], "caution": "Some of these results are doubtful; see the notes after them.", "values": {"formation_energy_eV_per_atom": -1.529, "energy_above_hull_meV_per_atom": 0, "band_gap_eV": 1.75, "gap_is_direct": true, "least_direct_gap_eV": 1.75, "density_g_per_cm3": 3.77, "volume_Å3_per_atom": 27.59, "magnetic_order": "antiferromagnetic", "kind_of_order_is_decided_in_this_method": true, "net_moment_μB_per_formula_unit": 0.0, "band_gap_with_spin_orbit_eV": 1.63, "dimensions_of_bonding": 3, "is_polar": false, "nearest_neighbours_Å": {"W–Cl": 2.38, "W–Br": 2.6, "K–Cl": 3.27}, "neighbours": {"K": "4 Cl at 3.27 Å and 4 Br at 3.40 Å", "W": "4 Cl at 2.38 Å and 2 Br at 2.60 Å [WCl₄Br₂ octahedron]", "Br": "1 W at 2.60 Å and 4 K at 3.40 Å", "Cl": "1 W at 2.38 Å and 2 K at 3.27 Å"}, "lowest_mixture_of_other_formulas": [{"formula": "K2WCl6", "space_group": "C2/m", "share_of_atoms": 0.667, "formation_energy_eV_per_atom": -1.649, "structure_is_from": "the Materials Project"}, {"formula": "K2WBr6", "space_group": "I4/m", "share_of_atoms": 0.333, "formation_energy_eV_per_atom": -1.257, "structure_is_from": "our own calculations"}], "energy_above_that_mixture_meV_per_atom": -11}, "structure": {"cell": {"a": 6.79, "c": 10.77}, "sites": [["K", "4d", 0, 0.5, 0.25], ["W", "2a", 0, 0, 0], ["Br", "4e", 0, 0, 0.2412], ["Cl", "8h", 0.184, 0.298, 0]], "relaxed_in": "r²SCAN+U+rVV10 (U = 3 eV on W)", "before_relaxation": {"source": "a calculated one, made by putting other elements into a structure from the Materials Project or the Crystallography Open Database and relaxing it with the learned potential PET-OMat", "space_group": "I4/m", "cell": {"a": 7.101, "c": 10.801}, "sites": [["K", "4d", 0, 0.5, 0.25], ["W", "2a", 0, 0, 0], ["Br", "4e", 0, 0, 0.2396], ["Cl", "8h", 0.1741, 0.2862, 0]]}}, "notes_on_the_results": {"notes": ["The hull is built from a list of measured and predicted phases of these elements, in the same method. Most of those were relaxed by a learned potential and then loosely by DFT, which in a few left the potential's cell as it was. Where a further search of such a phase's structure and magnetic order ended lower and lowers the hull, that result counts.", "Occupations of the d shells' natural orbitals, out of 1 for each spin, with U = 3 eV on W: W, majority 0.99 × 2, 0.42, 0.40, 0.25 and minority 0.37, 0.36, 0.19, 0.14 × 2.", "The electrons with a U may settle in several states, and this is the lowest that a search found in this cell.", "The gap in r²SCAN+U+rVV10 may be too narrow, but a U on Mo or W can also open a gap in a crystal that is really a metal."]}, "run_times": {"relaxation_and_ground_state": ["The learned potential PET-MAD, first guess at the structure, which DFT may not use (9 atoms): 11 s on 4 vCPUs (Intel Xeon).", "r²SCAN+U+rVV10 single point, 5 runs (spin-polarised): from 10 s (9 atoms, 4×4×4 k-mesh, light settings) to 14 s (18 atoms, 18 k-points, light settings) on 4 vCPUs, summing to 63 s.", "r²SCAN+U+rVV10 single point, 5 runs (spin-polarised): from 6 s (18 atoms, 32 k-points, light settings) to 12 s (18 atoms, 100 k-points) on 16 vCPUs (AMD EPYC), summing to 45 s.", "r²SCAN+U+rVV10 search for the lowest filling of the orbitals, 2 runs (spin-polarised, light settings): 31 s (18 atoms, 8 k-points) and 1.9 min (9 atoms, 16 k-points) on 4 vCPUs.", "r²SCAN+U+rVV10 relaxation (9 atoms, 4×4×4 k-mesh, spin-polarised, 6 steps): 10 s on 16 vCPUs (AMD EPYC).", "r²SCAN+U+rVV10 single point (9 atoms, 4×4×4 k-mesh, light settings): 10 s on 4 vCPUs (Intel Xeon).", "r²SCAN+U+rVV10 single point with band energies, 3 runs (18 atoms, spin-polarised): from 8 s (18 k-points, bands at 10 k-points) to 17 s (100 k-points, bands at 40 k-points) on 16 vCPUs, summing to 38 s.", "r²SCAN+U+rVV10+SOC single point with band energies, 2 runs (18 atoms, 18 k-points): 22 s (bands at 10 k-points) and 24 s (with a search for the band edges over many further k-points) on 16 vCPUs (AMD EPYC).", "Together these used 52 vCPU-minutes."]}}